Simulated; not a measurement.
{"material": "amorphous Sb₂₉Ge₉Te₆₂", "family": "selector and phase-change alloys", "design": {"base": "Te", "second": "Sb", "second_percent": 29, "third": "Ge", "third_percent": 9, "fourth": null, "fourth_percent": 0}, "nominal_atomic_percent": {"Ge": 9.0, "Sb": 29.0, "Te": 62.0}, "method": "A learned potential (a NEP) cooled 6 melts of about 100 atoms (starting temperature 1200 K) at 2.1 to 6.3 K/ps, under 0.3 GPa, and another, PET-MAD, annealed them. r²SCAN+rVV10 then relaxed each glass's atoms and volume at 0 K. The melts were cooled under a load, which was chosen to bring six trial glasses near their measured densities. So fast a quench leaves more disorder than a real glass has, and the composition may really crystallise or unmix. The cells were relaxed in r²SCAN+rVV10 at one k-point, without spin, first by VASP and then more tightly by our DFT code, which moved a cell's atoms by up to 0.92 Å. The density, the neighbours, the spectrum and HSE06's levels are our DFT code's, of the cells as it left them. The moduli, the formation energy and any dielectric constant are VASP's, of the cells as VASP had left them. A cell counts as relaxed if no force is over 0.15 eV/Å. A learned potential proposes how the ions follow a strain or a field, and directions in which it slides are pinned. That can leave one cell's modulus a fifth too high. The moduli are Voigt's averages, an upper bound. Neighbours are counted within 0.4 Å of the sum of their covalent radii but not across four-membered rings, and their means are over the atoms. The mean bond length averages each kind of bond's median. The formation energy is from the elements' crystals and molecules, whose runs had their own cutoff and k-meshes, with no correction. The electrons' responses are plain r²SCAN's. The spectrum is our DFT code's, of independent electrons on a 2×2×2 mesh, with the empty bands raised by HSE06's shift. Tauc's line is fitted where α is 100,000 to 400,000 per cm. The index is at 1550 nm, from that spectrum alone. The index leaves out the defects' absorption, below the Tauc gap or under 0.25 eV in r²SCAN. From that cut up to the foot of the range of Tauc's fit, or to 0.2 eV above the cut if that is higher, ε₂ is capped by a curve of Tauc's form, (1 − cut/E)², which is scaled to meet the spectrum there, so that ε₂ falls to zero with no step. That shape is a choice. The index's standard error holds the cut and the cap still. A nearly gapless cell's index can be a fifth from the others'. The gap between a cell's HSE06 levels is left out where its gap at Γ in r²SCAN+rVV10 is under 0.25 eV, as such a cell may have a lower state with spin. In plain r²SCAN the mean gap of the cells whose HSE06 gaps are given is 0.58 eV at Γ, but 0.43 eV on the spectrum's mesh, so a gap at Γ can overstate a cell's band gap.", "check_against_measurements": {"summary": "Against measurements on chalcogenide films and glasses, this method's mean error, and its root-mean-square error in a change, were: density 3% low and 4% (32 cases, and 1 with no value); Young's modulus 14% low and 20% (32 cases); index 7% high and 11% (18 cases); dielectric constant κ 4% high and 24% (8 cases, and 2 with no value); Tauc gap 22% low and 29% (27 cases). Over amorphous materials of all sorts, they were 1% high and 2% for 50 bond lengths, and 1% high and 13% for 53 coordination numbers. Between like materials the Tauc gap did no better than predicting no change. There were too few cases to judge dielectric constant κ. No formation energy or thermal conductivity was compared. The check didn't have the cap on the spectrum, or our DFT code's relaxation, spectra and levels, so the errors with those are untested.", "properties": {"density": {"bar": "met", "least_change_taken_as_resolved": "10%"}, "Young's modulus": {"bar": "missed, with an error in a change of 20%, against a bar of 13% and 44% for predicting no change", "least_change_taken_as_resolved": "22%"}, "refractive index": {"bar": "missed, with an error in a change of 11%, against a bar of 3.5% and 22% for predicting no change", "least_change_taken_as_resolved": "13%"}, "mean bond length": {"bar": "missed, with an error in a change of 2.7% among films, against a bar of 2% and 22% for predicting no change", "least_change_taken_as_resolved": "4%"}, "mean coordination number": {"bar": "missed, with an error in a change of 13% (15% among films), against a bar of 10% and 69% for predicting no change", "least_change_taken_as_resolved": "17%"}}, "failed": {"Tauc gap, between like materials": "an error in a change of 29%, against a bar of 9% and 24% for predicting no change"}}, "density_g_per_cm3": {"mean": 5.7, "standard_error": 0.033, "cells": 6}, "youngs_modulus_gpa": null, "refractive_index": {"mean": 4.676, "standard_error": 0.117, "cells": 6}, "tauc_gap_ev": {"mean": 0.713, "standard_error": 0.033, "cells": 6}, "mean_coordination": {"mean": 2.637, "standard_error": 0.026, "cells": 6}, "mean_bond_length_angstrom": {"mean": 2.824, "standard_error": 0.01, "cells": 6}, "formation_energy_ev_per_atom": {"mean": 0.023, "standard_error": 0.003, "cells": 6}, "reuss_lower_bound_on_youngs_modulus_gpa": null, "neighbours": {"Ge": {"Ge": {"number": 0.148, "median_distance_angstrom": 2.593}, "Sb": {"number": 0.093, "median_distance_angstrom": 2.722}, "Te": {"number": 3.333, "median_distance_angstrom": 2.651}}, "Sb": {"Ge": {"number": 0.029, "median_distance_angstrom": 2.722}, "Sb": {"number": 0.138, "median_distance_angstrom": 2.93}, "Te": {"number": 3.092, "median_distance_angstrom": 2.882}}, "Te": {"Ge": {"number": 0.484, "median_distance_angstrom": 2.651}, "Sb": {"number": 1.446, "median_distance_angstrom": 2.882}, "Te": {"number": 0.28, "median_distance_angstrom": 2.829}}}, "spectrum": {"note": "Near and below the gap it includes the defect states that so fast a quench leaves. There one cell's transition can dominate, and so coarse a mesh can exaggerate it.", "photon_energy_ev": [0.2, 0.7, 1.2, 1.7, 2.2, 2.7, 3.2, 3.7], "epsilon_2": [0.0, 2.162, 8.672, 16.649, 20.855, 20.913, 17.618, 14.071]}, "each_cells_hse06_gap_between_levels_at_gamma_ev": [null, 0.893, 0.972, 0.346, 0.954, 0.903], "hse06_shift_of_the_spectrum_ev": 0.27, "each_cells_refractive_index": [5.091, 4.477, 4.452, 4.895, 4.381, 4.721], "notes_on_the_results": {"why_null": "Values of youngs_modulus_gpa and reuss_lower_bound_on_youngs_modulus_gpa that aren't known to be sound are left out.", "remarks": ["6 of the 6 melts showed Bragg peaks at first, and ended amorphous only when cooled again, faster.", "Cell 1 gave no response to a field. As VASP had left it, its gap in r²SCAN is under 0.25 eV, which is too narrow for a finite field.", "Cell 2 gave no response to a field. As VASP had left it, its gap in r²SCAN is under 0.25 eV, which is too narrow for a finite field.", "Cell 4 gave no response to a field. As VASP had left it, its gap in r²SCAN is under 0.25 eV, which is too narrow for a finite field.", "HSE06's highest filled and lowest empty levels at Γ may be a defect's.", "HSE06's shift is how much further apart it puts the six levels on each side of the gap, on average, than r²SCAN does.", "Tauc's line is fitted to the cells' mean r²SCAN spectrum of independent electrons, raised by HSE06's shift, where α is 100,000 to 400,000 cm⁻¹.", "The cells that have a spectrum have a mean density of 5.700 g/cm³.", "These cells' mean spectrum absorbs at the index's wavelength (α is about 20,000 cm⁻¹, before any cap), so that figure is the real part.", "The index depends on the place and the shape of its cut. With a linear ramp from 0.2 eV below the cut to 0.2 eV above it, in place of the cap, it would be 4.673."]}, "run_times": ["melt and quench on a learned NEP in LAMMPS, and an anneal on PET-MAD-S 1.6, 6 runs (97 to 103 atoms): 766 to 856 s each on 4 vCPUs (Intel Xeon).", "r²SCAN+rVV10 relaxation in our DFT code, 6 runs (97 to 103 atoms): 73 to 319 s each on 8 vCPUs (AMD EPYC, Intel Xeon).", "r²SCAN optical spectrum and HSE06 levels in our DFT code, 6 runs (97 to 103 atoms): 128 to 253 s each on 16 vCPUs (AMD EPYC, Intel Xeon)."]}